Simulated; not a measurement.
{"formula": "Pb4ZrTi3O12", "space_group": "I4mm", "property": "surface energy and band edges", "of": {"face": "(1 0 1)", "terminations": ["3 O (out of 4 O), with Pb2Ti2 at 1.11 Å beneath it as cut", "O (out of 4 O), with 2 O at 1.42 Å and ZrTi at 1.69 Å beneath it as cut"]}, "method": {"name": "r²SCAN on a slab", "program": "dft"}, "notes": ["The cut shares one plane's atoms unevenly between the two sides, and a face that ends in a whole plane can have very different values.", "The slab's two sides differ, so its energy and stress are their means, and any pair of numbers is in the order of the terminations.", "The slab is bare and stoichiometric. A learned potential (PET-OMat) chose its cut.", "The values leave out spin–orbit coupling.", "The remaining notes are on the crystal's structure and ground state.", "The gap in r²SCAN is typically 20 to 30% too narrow, by our tests."], "caution": "Some of these results are doubtful; see the notes after them.", "values": {"mean_surface_energy_J_per_m2": null, "ionisation_energy_eV": null, "electron_affinity_eV": null}, "structure": {"cell": {"a": 7.869, "c": 8.669}, "sites": [["Pb", "8c", 0.241, 0.241, 0], ["Zr", "2a", 0, 0, 0.2853], ["Ti", "2a", 0, 0, 0.7703], ["Ti", "4b", 0, 0.5, 0.2744], ["O", "2a", 0, 0, 0.0594], ["O", "2a", 0, 0, 0.5675], ["O", "4b", 0, 0.5, 0.0734], ["O", "8d", 0.2482, 0, 0.8185], ["O", "8d", 0.2601, 0, 0.3261]], "relaxed_in": "r²SCAN", "starting_structure": "an ordered model of a disordered alloy, made by putting other elements into a structure from the Materials Project or the Crystallography Open Database and relaxing it with the learned potential PET-OMat", "slab": {"atoms": 60, "thickness_A": 17.5, "surface_cell": {"a": 7.05, "b": 7.05, "gamma": 67.8}}}, "ground_state": {"method": "r²SCAN", "program": "dft", "energy_above_hull_meV_per_atom": 17, "magnetic_order": "none"}, "notes_on_the_results": {"notes": ["As cut, the slab has an electric field inside, from a polar cut or from charge that passes between its sides, and it wasn't relaxed. Another termination of this face needn't have one. Such a field tilts a slab's levels, and makes its energy depend on its thickness. So its figures are unreliable, and none is given as a value.", "The cut breaks 8.7 Pb–O (2.46 to 2.54 Å), 4.3 Zr–O (2.08 to 2.45 Å) and 2.2 Ti–O (2.00 Å) bonds per nm², besides 8.7 Pb–O (2.86 to 2.94 Å) contacts, for the two new faces together."], "on_the_method": {"known_error": "None applies, since it gives no value."}}, "run_times": {"this_property": ["The learned potential PET-OMat, first guess at the structure, which DFT may not use (20 atoms): 8 s on 4 vCPUs (AMD EPYC).", "The learned potential PET-OMat, screening and relaxations of candidate slabs, 5 runs (at most 128 atoms): from 2.2 min (1 face) to 9.2 min (12 faces) on 16 vCPUs (AMD EPYC), summing to 21 min.", "r²SCAN single point, 18 runs (cell with vacuum): from 18 s (60 atoms, 4 k-points) to 3.1 min (160 atoms, 6 k-points) on 16 vCPUs, summing to 21 min.", "r²SCAN single point, 8 runs: from 17 s (20 atoms, 45 k-points) to 58 s (60 atoms, 9 k-points, cell with vacuum) on 4 vCPUs, summing to 4.4 min.", "r²SCAN relaxation in a fixed cell, 10 runs (cell with vacuum): from 47 s (40 atoms, 9 k-points, 10 steps) to 6.0 min (160 atoms, 4 k-points, 17 steps) on 16 vCPUs (AMD EPYC), summing to 22 min.", "r²SCAN single point with band energies, 5 runs (cell with vacuum): from 55 s (60 atoms, 9 k-points, bands at 20 k-points) to 7.4 min (160 atoms, 6 k-points, bands at 17 k-points) on 16 vCPUs (AMD EPYC), summing to 19 min.", "r²SCAN single point with band energies, 2 runs (20 atoms, bands at 1 k-point): 13 s (3×3×3 k-mesh) and 16 s (32 k-points) on 4 vCPUs (AMD EPYC).", "HSE06 single point (20 atoms, 32 k-points): 22 s on 16 vCPUs (AMD EPYC).", "HSE06 single point, 4 runs (cell with vacuum): from 10 min (40 atoms, 4 k-points) to 84 min (100 atoms, 2 k-points) on 16 vCPUs (AMD EPYC), summing to 2.2 h.", "Together these used 58 vCPU-hours.", "These runs were for 8 cuts of its faces together."]}}